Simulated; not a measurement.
{"formula": "Cs2U3O8(TeO3)2", "space_group": "P-1", "property": "large polarons", "method": {"name": "r²SCAN, by Fröhlich's model and Feynman's solution of it, from the band masses, the Born charges and the vibrations at Γ", "program": "dft", "known_error": "In our tests on six simple semiconductors and halides, the electrons' coupling lay within 20% of the value that follows from measurements in five (listed by Devreese, arXiv:cond-mat/0004497) and was half of it in CuCl (whose measured phonon we took from memory), and holes, edges of d or f bands and compounds of Pb, Bi or Po weren't tested."}, "notes": ["Spin–orbit coupling is left out. Where an edge is made of the levels of U or Te, other than s levels, it can change that carrier's mass severalfold, and the other values change with the mass.", "Masses are in electron masses, at the polar phonons' energy from each band edge, and α is the Fröhlich coupling. The model leaves out short-range forces, which can trap a carrier whatever its α.", "Here k is in the reciprocal vectors of the cell that is given.", "The remaining notes are on the crystal's structure and ground state.", "Where empty 5f levels set the gap, that in r²SCAN can be far narrower than a hybrid functional's, and we haven't tested it against measurement.", "With spin–orbit coupling a gap in r²SCAN is usually too narrow, so it needn't be nearer the real one than the gap without."], "caution": "Some of these results are doubtful; see the notes after them.", "structure": {"cell": {"a": 7.017, "b": 7.662, "c": 8.616, "alpha": 110.48, "beta": 100.01, "gamma": 99.36}, "sites": [["Cs", "2i", 0.2964, 0.63, 0.1797], ["U", "1a", 0, 0, 0], ["U", "2i", 0.3983, 0.8213, 0.7713], ["Te", "2i", 0.1507, 0.3222, 0.4692], ["O", "2i", 0.033, 0.7722, 0.7461], ["O", "2i", 0.0388, 0.1898, 0.9199], ["O", "2i", 0.2013, 0.581, 0.4991], ["O", "2i", 0.3192, 0.9921, 0.0258], ["O", "2i", 0.3582, 0.2573, 0.3701], ["O", "2i", 0.3742, 0.0046, 0.6876], ["O", "2i", 0.3999, 0.6186, 0.8364]], "relaxed_in": "r²SCAN", "starting_structure": "a measured one from the Crystallography Open Database"}, "values": {"electron_frohlich_coupling": null, "electron_polaron_binding_meV": null, "electron_polaron_mass_m_e": null, "hole_frohlich_coupling": null, "hole_polaron_binding_meV": null, "hole_polaron_mass_m_e": null, "mean_longitudinal_polar_phonon_meV": null}, "ground_state": {"method": "r²SCAN", "program": "dft", "energy_above_hull_meV_per_atom": 0, "magnetic_order": "none"}, "notes_on_the_results": {"notes": ["A polar vibration is so soft that the coupling depends on small errors in the forces. The lowest polar one lies at 26 cm⁻¹, and its kinetic energy is 41% O, 30% U, 18% Cs and 11% Te. Adding (2.5 meV)² to the square of each vibration's energy changes the coupling by more than our limit of 8%.", "ε∞ is 3.47 and ε₀ is too large to be sure of, and 1/ε∞ − 1/ε₀, as a mean over directions, is 0.213. The longitudinal polar modes that screen most lie between 5 and 106 meV. One mean stands for them only roughly. Of all this, only ε∞ counts as a value.", "Electrons, at the zone-boundary point k = (0, 0.5, −0.5): the conductivity mass is 22, and α uses ⟨√m⟩² = 29, over 2 bands. Summed over the polar modes, α is 27.13, and with a mean phonon of 32 meV the length √(ħ/2mω) is 2.0 Å. The polaron is bound by 2610 meV, and its mass is 580000. With the band's anisotropy, the coupling is taken to add to the polaron's mass as α = 34.40 would in a round band. The bands' mixing, which is left out, would make the polaron heavier. By direction and band, the masses run from about 9.3 to 200 or more, so one mass stands for them only roughly. The polaron's binding and mass are unsure, since so strongly coupled a carrier may well trap itself and hop, which a large polaron's model doesn't describe. None of these numbers for the electrons counts as a value, since they rest on that soft vibration.", "Holes, at Γ: the conductivity mass is 4.3, and α uses ⟨√m⟩² = 4.4. Summed over the polar modes, α is 10.40, and with a mean phonon of 33 meV the length √(ħ/2mω) is 5.1 Å. The polaron is bound by 475 meV, and its mass is 600. The polaron's binding and mass are unsure, since so strongly coupled a carrier may well trap itself and hop, which a large polaron's model doesn't describe. None of these numbers for the holes counts as a value, since they rest on that soft vibration."]}, "run_times": {"this_property": ["r²SCAN DFPT Γ-point phonons, permittivity and Born charges with their ground state (21 atoms, 45 k-points, 96-point k-mesh for the field's response in a reduced basis): 36 min on 16 vCPUs (AMD EPYC).", "r²SCAN single point with band energies, 2 runs (21 atoms, 36 k-points, bands at 189 k-points): 17 to 39 s each on 16 vCPUs.", "Together these used 9.8 vCPU-hours."]}}